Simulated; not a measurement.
{"formula": "ScO(OH)", "space_group": "Pnma", "property": "electric field gradients and quadrupole couplings", "method": {"name": "r²SCAN", "program": "dft", "known_error": "In our tests on 74 crystals, 83 quadrupole couplings of various elements lay typically 10% from the measured ones, and within 25% four times in five, though small ones can be far off."}, "notes": ["The gradients are for atoms at rest. Vzz is the tensor's principal value of largest size. A coupling is the size of eQVzz/h, for the isotope's tabulated quadrupole moment Q (Stone, IAEA, INDC(NDS)-0833, 2021). A site's number counts its element's sites in the structure's order.", "Our tests had no ²H. Where water or a CH₃, NH₃ or NH₄ group turns, a measured coupling is an average, and can be far smaller.", "The remaining notes are on the crystal's structure and ground state.", "The gap in r²SCAN is typically 20 to 30% too narrow, by our tests."], "caution": "Some of these results are doubtful; see the notes after them.", "structure": {"cell": {"a": 10.304, "b": 3.213, "c": 4.781}, "sites": [["Sc", "4c", 0.1456, 0.25, 0.0681], ["O", "4c", 0.3046, 0.25, 0.8108], ["O", "4c", 0.4416, 0.25, 0.3084], ["H", "4c", 0.4111, 0.25, 0.1138]], "relaxed_in": "r²SCAN", "starting_structure": "a calculated one from the Materials Project"}, "values": {"sites": {"Sc": {"Vzz_1e21_V_per_m2": 2.05, "asymmetry": 0.87, "Vzz_axis": "at 53° to its shortest bond (to O)", "isotope": "45Sc", "quadrupole_coupling_size_MHz": 10.9, "highest_NQR_line_MHz": 2.14}, "O1": {"Vzz_1e21_V_per_m2": 0.61, "asymmetry": 0.33, "isotope": "17O", "quadrupole_coupling_size_MHz": 0.38, "highest_NQR_line_MHz": 0.111}, "O2": {"Vzz_1e21_V_per_m2": 9.91, "asymmetry": 0.03, "isotope": "17O", "quadrupole_coupling_size_MHz": 6.13, "highest_NQR_line_MHz": 1.84}, "H": {"Vzz_1e21_V_per_m2": 3.42, "asymmetry": 0.01, "isotope": "2H", "quadrupole_coupling_size_MHz": 0.236, "highest_NQR_line_MHz": 0.178}}}, "ground_state": {"method": "r²SCAN", "program": "dft", "energy_above_hull_meV_per_atom": 0, "magnetic_order": "none"}, "notes_on_the_results": {"notes": ["Where the asymmetry is near 1, Vzz's sign and axis say little."]}, "run_times": {"this_property": ["r²SCAN single point with electric field gradients (16 atoms, 240 k-points): 27 s on 4 vCPUs (Intel Xeon)."]}}